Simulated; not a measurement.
{"formula": "Y2Ag3Cd3", "space_group": "R3m", "property": "orbital make-up of the electronic states", "method": {"name": "r²SCAN, with Löwdin's projections of the states", "program": "our DFT code", "known_error": "In our tests on 61 crystals, our DFT code and VASP agreed within 0.05 eV on a centre and 1 point on a share nine times in ten, but another choice of orbitals often changes a share by 10 to 60% of itself, and typically moves a centre by 0.1 eV, or by 0.3 for an early metal's d and 0.7 for a metal's p."}, "notes": ["Our DFT code projects the states on free atoms' orbitals, made orthogonal by Löwdin's method, and our own script averages over energy, so counts and shares are approximate.", "A shell's centre is the mean energy of the middle 80% of its filled states, over all its element's atoms, and its marks are the means around their 10% and 90% points. Its count includes its share of the bonds, so a formally empty shell has one too.", "In our tests against measurement (in arXiv:1505.05245 and arXiv:2007.11150), r²SCAN put the d states of Zn and Cd 1.6 to 3.2 eV too high.", "Energies are from the Fermi level, and states are counted down to −12 eV, or −17 for Y 4d and Cd 4d. A shell may have gaps between its marks, so its centre is a mean and needn't be a level. Weight in a distant band can pull a mark far out, and the centre too.", "Densities of states are of both spins, and are converged to about 5%, except beside narrow peaks and in dips. Those at the Fermi level are averaged over about 0.1 eV, so beside a steep edge they take in its tail.", "The rest of the states lies in shells that aren't named, such as most elements' outer s, or in no orbital, as between the atoms. Most metals' empty p shells aren't projected on, so their neighbours' counts and shares take in part of that weight.", "The d shell of Y is wide enough to take in part of the neighbours' states, so its weight in the filled states and at the Fermi level can be too high."], "values": {"filled_shells": {"Y 4d": {"electrons_per_atom": 2.6, "centre_eV": -1.92, "lower_mark_eV": -5.7, "upper_mark_eV": -0.2}, "Ag 4d": {"electrons_per_atom": 9.8, "centre_eV": -5.06, "lower_mark_eV": -5.6, "upper_mark_eV": -4.5}, "Cd 4d": {"electrons_per_atom": 9.9, "centre_eV": -9.0, "lower_mark_eV": -9.5, "upper_mark_eV": -8.7}}, "states_at_the_fermi_level_per_eV_per_atom": 0.51, "mean_states_per_eV_per_atom_in_ranges_from_the_fermi_level": {"−1.5 to 0 eV": 0.45, "−0.3 to 0 eV": 0.59, "0 to 0.3 eV": 0.46, "0 to 1.5 eV": 0.34}, "shares_at_the_fermi_level_percent": {"Y 4d": 63, "Ag 4d": 4, "Cd 4d": 1, "the rest": 32}, "states_at_the_fermi_level_per_eV_per_atom_of_its_element": {"Y 4d": 1.28, "Ag 4d": 0.055, "Cd 4d": 0.01}}, "structure": {"cell": {"a": 4.938, "c": 24.186}, "sites": [["Y", "3a", 0, 0, 0], ["Y", "3a", 0, 0, 0.4947], ["Ag", "3a", 0, 0, 0.1238], ["Ag", "3a", 0, 0, 0.3708], ["Ag", "3a", 0, 0, 0.8731], ["Cd", "3a", 0, 0, 0.2462], ["Cd", "3a", 0, 0, 0.6216], ["Cd", "3a", 0, 0, 0.7484]], "relaxed_in": "r²SCAN", "starting_structure": "a calculated one from the Alexandria database"}, "ground_state": {"method": "r²SCAN", "program": "our DFT code", "energy_above_hull_meV_per_atom": 2, "magnetic_order": "none"}, "notes_on_the_results": {"notes": ["Within 1.5 eV of the Fermi level the density of states, per eV and atom and averaged over about 0.1 eV, is highest (0.63) at −0.25 eV. It stays above half of that from −2.88 to +0.42 eV, which reaches beyond those 1.5 eV. Within 1.5 eV of the Fermi level it is lowest (0.21) at +0.75 eV."]}, "run_times": {"this_property": ["Our DFT code, r²SCAN single point with density of states (8 atoms, 9×9×9 k-mesh, 16×16×16 k-mesh for the density of states): 60 s on 16 vCPUs (Intel Xeon)."]}}